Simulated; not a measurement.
{"formula": "La3PTe2", "space_group": "Immm", "property": "orbital make-up of the electronic states", "method": {"name": "r²SCAN+rVV10, with Löwdin's projections of the states", "program": "our DFT code", "known_error": "In our tests on 61 crystals, our DFT code and VASP agreed within 0.05 eV on a centre and 1 point on a share nine times in ten, but another choice of orbitals often changes a share by 10 to 60% of itself, and typically moves a centre by 0.1 eV, or by 0.3 for an early metal's d and 0.7 for a metal's p."}, "notes": ["Our DFT code projects the states on free atoms' orbitals, made orthogonal by Löwdin's method, and our own script averages over energy, so counts and shares are approximate.", "A shell's centre is the mean energy of the middle 80% of its filled states, over all its element's atoms, and its marks are the means around their 10% and 90% points. Its count includes its share of the bonds, so a formally empty shell has one too.", "Energies are from the Fermi level, and states are counted down to −12 eV, or −17 for La 5d, P 3p, Te 5s and Te 5p. A shell may have gaps between its marks, so its centre is a mean and needn't be a level. Weight in a distant band can pull a mark far out, and the centre too.", "Densities of states are of both spins, and are converged to about 5%, except beside narrow peaks and in dips. Those at the Fermi level are averaged over about 0.1 eV, so beside a steep edge they take in its tail.", "The rest of the states lies in shells that aren't named, such as most elements' outer s, or in no orbital, as between the atoms. Most metals' empty p shells aren't projected on, so their neighbours' counts and shares take in part of that weight.", "The d shell of La is wide enough to take in part of the neighbours' states, so its weight in the filled states and at the Fermi level can be too high.", "The f shell of La is empty in the free atom, so its count is mixed in from other states, and its weight in the filled states and at the Fermi level depends much on the projection.", "These states are calculated without spin–orbit coupling, which would split Te 5p."], "structure": {"cell": {"a": 4.386, "b": 6.32, "c": 13.681}, "sites": [["La", "2a", 0, 0, 0], ["La", "4i", 0, 0, 0.355], ["P", "2d", 0.5, 0, 0.5], ["Te", "4j", 0.5, 0, 0.1737]], "relaxed_in": "r²SCAN+rVV10", "starting_structure": "a guess, made by putting other elements into a known structure and scaling its cell"}, "values": {"filled_shells": {"La 5d": {"electrons_per_atom": 2.1, "centre_eV": null, "lower_mark_eV": null, "upper_mark_eV": -0.3}, "La 4f": {"electrons_per_atom": 0.2, "centre_eV": -2.28, "lower_mark_eV": -4.6, "upper_mark_eV": -0.2}, "P 3p": {"electrons_per_atom": 3.8, "centre_eV": -2.72, "lower_mark_eV": -3.5, "upper_mark_eV": -2.4}, "Te 5s": {"electrons_per_atom": 1.6, "centre_eV": -12.06, "lower_mark_eV": -12.3, "upper_mark_eV": -11.8}, "Te 5p": {"electrons_per_atom": 4.4, "centre_eV": -3.8, "lower_mark_eV": -4.7, "upper_mark_eV": -2.8}}, "states_at_the_fermi_level_per_eV_per_atom": 0.48, "mean_states_per_eV_per_atom_in_ranges_from_the_fermi_level": {"−1.5 to 0 eV": 0.22, "−0.3 to 0 eV": 0.44, "0 to 0.3 eV": 0.58, "0 to 1.5 eV": 1.3}, "shares_at_the_fermi_level_percent": {"La 5d": 76, "La 4f": 13, "Te 5p": 4, "P 3p": 2, "the rest": 5}, "states_at_the_fermi_level_per_eV_per_atom_of_its_element": {"La 5d": 0.72, "La 4f": 0.12, "P 3p": 0.058, "Te 5s": 0.003, "Te 5p": 0.062}}, "ground_state": {"method": "r²SCAN+rVV10", "program": "our DFT code", "energy_above_hull_meV_per_atom": 23, "magnetic_order": "none"}, "notes_on_the_results": {"notes": ["Part of La 5d lies far down, among the s bands, which pull its lower mark down to −8.3 eV, and can pull its centre too, which comes out at −3.02 eV, so neither is given as a value.", "Within 1.5 eV of the Fermi level the density of states, per eV and atom and averaged over about 0.1 eV, is highest (5.88) at the upper end of that range. Unaveraged, it is under 0.002, as in a gap or a very light band, from about −2.03 to −1.33 eV.", "The remaining notes are on the crystal's structure and ground state.", "Another structure of this formula, one from Alexandria in space group C2/m, lies 22 meV per atom below the crystal."]}, "run_times": {"this_property": ["Our DFT code, r²SCAN+rVV10 single point with density of states (6 atoms, 9×9×9 k-mesh, 16×16×16 k-mesh for the density of states): 56 s on 16 vCPUs (Intel Xeon)."]}}